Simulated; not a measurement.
{"formula": "BiNiRhO6", "space_group": "P4_2nm", "property": "effective masses", "method": {"name": "r²SCAN+U without spin–orbit coupling or phonons, as the bare bands' conductivity masses, averaged over each edge's carriers at 300 K", "program": "The DFT code and BoltzTraP2 26.3.1"}, "notes": ["A carrier's mass is the harmonic mean over directions.", "The distance to the next band is the least at one k-point, among the states within 0.1 eV of the edge.", "Spin–orbit coupling on its heavy atoms can change the masses markedly.", "The moments are held in their order, which a real crystal may have lost at 300 K. Another order, even of nearly the same energy, can halve or double a heavy mass.", "These masses can depend strongly on the U, and with the same U two codes differed by a quarter in one of our tests. Real carriers in such a crystal may hop as small polarons, which are left out.", "The remaining notes are on the crystal's structure and ground state.", "The magnetic orders were compared without spin–orbit coupling, which is strong on Rh, and can change which is lowest.", "r²SCAN+U can choose the wrong magnetic order, or give one to a crystal that really has none."], "caution": "Some of these results are doubtful; see the notes after them.", "values": {"electron_mass_mₑ": 2.1, "electron_masses_by_direction_mₑ": {"in the ab plane": 1.5, "along c": 10}, "electron_density_of_states_mass_mₑ": 4.4, "effective_density_of_conduction_states_at_300_K_per_cm3": 2.3e+20, "distance_to_the_next_conduction_band_of_its_spin_eV": 0.15, "hole_mass_mₑ": 4.9, "hole_masses_by_direction_mₑ": {"in the ab plane": 3.8, "along c": 11}, "hole_density_of_states_mass_mₑ": 10, "effective_density_of_valence_states_at_300_K_per_cm3": 8.1e+20, "distance_to_the_next_valence_band_of_its_spin_eV": 0.0}, "structure": {"cell": {"a": 4.659, "c": 9.504}, "sites": [["Bi", "2a", 0, 0, 0], ["Ni", "2a", 0, 0, 0.3312], ["Rh", "2a", 0, 0, 0.6675], ["O", "4c", 0.1818, 0.1818, 0.5024], ["O", "4c", 0.1952, 0.1952, 0.8199], ["O", "4c", 0.207, 0.207, 0.1712]], "relaxed_in": "r²SCAN+U (U = 2.4 eV on Ni)", "starting_structure": "a calculated one from the Alexandria database"}, "ground_state": {"method": "r²SCAN+U", "program": "dft", "energy_above_hull_meV_per_atom": 55, "magnetic_order": "antiferromagnetic"}, "notes_on_the_results": {"notes": ["The gap of these bands, 0.38 eV, is well under HSE06's, 1.11, but HSE06 can overstate the gaps of such compounds, so either may be the nearer.", "The real crystal may be a metal, without these band edges.", "The magnetic cell is twice as large as the crystal's primitive cell. That folds the bands, so the next band can be the same one, brought from another wavevector.", "The remaining notes are on the crystal's structure and ground state.", "The ground state's band edges weren't searched for again with spin–orbit coupling, so its gap with that may be too wide.", "The crystal has moments on Rh, which has no U, and in our tests on such compounds the gap in r²SCAN+U was typically a third of HSE06's."], "on_the_method": {"known_error": "We have no test on magnets or on bands as narrow as its holes', whose masses depend strongly on the functional and the U, and whose real carriers often hop as small polarons."}}, "run_times": {"this_property": ["r²SCAN+U single point with band energies, 9 runs (36 atoms, 128 k-points, spin-polarised): from 36 s (bands at 2 k-points) to 3.5 min (bands at 160 k-points) on 16 vCPUs (AMD EPYC), summing to 21 min.", "BoltzTraP2, band interpolation and Boltzmann transport (36 atoms, 26 bands, 280 irreducible k-points): 11 s on 4 vCPUs (AMD EPYC).", "Together these used 5.6 vCPU-hours."]}}